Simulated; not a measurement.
{"formula": "Ba2Ag3In6", "space_group": "P-62m", "property": "Bader charges", "method": {"name": "r²SCAN, with Bader's analysis of the density", "program": "our DFT code", "known_error": "In our tests on over 100 crystals, our DFT code's and VASP's mean charges of an element differed by 0.01 e in the median, and by about 0.3 e at most, in perchlorates, where our DFT code's match a calculation with all the electrons."}, "notes": ["Sites are numbered by element in the order of the structure's list, and are given only where an element's atoms differ by 0.05 e or more.", "A Bader charge is not an oxidation state: in a salt it's usually smaller, and in an alloy it also counts how the atoms share the space.", "Our own script averages the atoms' charges, and gives any maximum of the density on a bond between two like atoms of a non-metal or metalloid to those atoms.", "Electrons between the atoms, as in an electride, count as an atom's unless the density has a maximum there."], "values": {"mean_charges_e": {"Ba": 1.28, "Ag": -0.68, "In": -0.09}, "charges_of_unlike_sites_e": {"In1": -0.12, "In2": -0.06}, "mean_basin_volumes_Å3": {"Ba": 28.8, "Ag": 26.9, "In": 27.9}}, "structure": {"cell": {"a": 8.724, "c": 4.643}, "sites": [["Ba", "2c", "1/3", "2/3", 0], ["Ag", "3g", 0.3686, 0, 0.5], ["In", "3f", 0.1955, 0, 0], ["In", "3g", 0.6952, 0, 0.5]], "relaxed_in": "r²SCAN", "starting_structure": "a calculated one from the Alexandria database"}, "ground_state": {"method": "r²SCAN", "program": "our DFT code", "energy_above_hull_meV_per_atom": 60, "magnetic_order": "none"}, "run_times": {"this_property": ["Our DFT code, r²SCAN single point with Bader charges (11 atoms, 396 k-points): 54 s on 4 vCPUs (AMD EPYC)."]}}